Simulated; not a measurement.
{"property": "hyperfine couplings of a paramagnetic defect, as ESR and ENDOR would see them", "host": "wurtzite ZnO", "formula": "ZnO", "defect": "As on a site of O", "symbol": "As_O", "charge": 1, "spin_S": "1", "method": "Every coupling is calculated by DFT, and not measured, in the plane-wave PAW program VASP 6.6.1 (a patched build), with the tensors as in Szász, Hornos, Marsman and Gali (Phys. Rev. B 88, 075202). Each is under its method's name: the screened hybrid HSE06; DD-PBE0, an unscreened hybrid with a share of 1/ε∞ = 0.229 of exact exchange (with ε∞ from r²SCAN in our DFT code); the meta-GGA r²SCAN; or the GGA PBEsol. With less exact exchange a trapped carrier tends to spread further. The cell has 140 sites, on r²SCAN's lattice from our DFT code, with one mean-value k-point, a cutoff of 400 eV and the PAW files As_GW, O and Zn_GW. The starting structure and the spin came from an earlier search over sites, shapes and spins, in r²SCAN and HSE06 in our DFT code. HSE06 relaxed it at that spin, aiming at forces under 0.05 eV/Å. Each method was then made self-consistent at that one structure and spin, from HSE06's orbitals. To show the one k-point's error, which is probably smaller in the hybrids, PBEsol was also run on a 2×2×2 Monkhorst–Pack mesh. The contact term includes VASP's perturbative term for the core's polarisation at O, which VASP finds with a GGA's potential in every method. It leaves out the frozen core's polarisation at As and Zn. No zero-field splitting is given, since this method can't give one for spins on heavier atoms or on separate anions. The calculation is scalar-relativistic, with no spin–orbit coupling, and so has no g shift and no orbital term. It has no vibrations either. Nuclear spins, moments and abundances are from EasySpin's table, after Stone (IAEA INDC(NDS)-0658 and 0650). For Zn the quadrupole moment is from Stone's later table (INDC(NDS)-0833).", "lab_check": "For nuclei other than transition-metal guests' own, the method passed its check against 73 measured couplings of 45 centres: HSE06's median error in a coupling's size was 7%, with 65 within 30%. DD-PBE0's was 7%, r²SCAN's 10% and PBEsol's 19%. HSE06's median error in 16 measured quadrupole couplings' sizes was 8%, and 58 of 71 centres had the point group of their source's model. Signs weren't checked, and many of the measured values were read from abstracts or from others' tables. Another 8 measured centres have no finished calculation.", "known_error": "In tests in HSE06 on a few centres, the largest coupling of the atom with the most spin changed by up to 7% in a cell twice as large (5 centres, in SiC, AlN, Si₃N₄ and HfO₂), by up to 3% with a higher cutoff and finer grids (9 centres), and by under 1% when relaxed further (10). In the first two of those tests, weaker couplings changed by up to 11% and 6%. All of those were at the Γ point. For five more centres in smaller cells of InGaZnO₄, In₂O₃ and ZnO, three of them at a mean-value point, the higher cutoff and finer grids changed none by over 4%. In narrower gaps the spin reaches further, and the errors are larger: for Se⁺ in Si, in PBEsol, 512 sites on a mesh changed the nearest Si's coupling by about 20%, and a weaker one by over a factor of two. Each PAW file was tested on a few small radicals or free ions, against all-electron X2C in PySCF in the same functional, with the coupling's operator by our own code. Each isotope below has VASP's error in a for the worst test with s-like spin, and for the worst with pure p or d spin, whose a comes from polarisation alone, where there was such a test. Those errors are percentages of the all-electron HSE06 value, and a positive one lies on the side away from zero. With p or d spin, much of r²SCAN's and PBEsol's difference from HSE06 in a is this error in the core's treatment, so b and the atoms' spins compare the functionals more fairly. The field gradients weren't tested in that way. Quadrupole couplings of B, Zn, Ga, Ge and In may be somewhat off. Searching 47 defects again, with three times the random moves, found a state that was over 0.1 eV lower at 5 of their 154 stable charges (3%), all in oxides.", "definitions": "Couplings are for H = S·A·I, with the state's whole spin S, and include the sign of the isotope's magnetic moment. The isotropic part a is the contact term. The axial part b is half of the dipolar principal value of largest size, so an axial tensor has a + 2b along its axis and a − b across it. At g = 2, 28.0 MHz splits a line by 1 mT. Vzz is the electric field gradient's principal value of largest size, and η is |Vxx − Vyy|/|Vzz|. In the methods other than HSE06, b and Vzz are from the principal values whose axes lie nearest to HSE06's. An atom's spin is the net spin, in electrons, of all the space that is nearer to it than to any other atom, so a vacancy's is shared among its neighbours. The parts by angular momentum are those within its PAW sphere, which misses much of a diffuse orbital and can take in some of a neighbour's. Places are in Å from the defect's middle. They and the axes are in the Cartesian frame of the primitive cell below. A small v is a vacancy.", "notes": ["Another state, with S = 0, was relaxed too, and in HSE06 lies 0.15 eV above this one."], "structure_in_HSE06": {"in_words": "One As lies on a 4-fold site of O, with 4 Zn at 2.35 to 2.47 Å.", "atoms_as_element_x_y_z_spin": ["As 0.00 0.00 0.00 1.12", "Zn 1.86 -1.16 0.85 0.02", "Zn -0.06 2.28 0.81 0.09", "Zn -2.00 -1.17 0.87 0.12", "Zn -0.04 0.04 -2.47 0.09"]}, "spin_on_all_atoms_by_element": {"HSE06": {"As": 1.12, "O": 0.54, "Zn": 0.34}, "DD-PBE0": {"As": 1.1, "O": 0.55, "Zn": 0.35}, "r²SCAN": {"As": 1.02, "O": 0.62, "Zn": 0.36}, "PBEsol": {"As": 0.93, "O": 0.67, "Zn": 0.4}, "PBEsol on the mesh": {"As": 0.92, "O": 0.67, "Zn": 0.41}}, "isotopes": {"⁷⁵As": {"I": "3/2", "γ/2π_MHz/T": 7.315, "Q_barn": 0.314, "natural_abundance_percent": 100.0, "tests_on_radicals": {"with s-like spin": {"all_electron_a_in_HSE06_MHz": 1127, "VASP's_error_percent": {"HSE06": 2, "r²SCAN": -3, "PBEsol": 3}}, "with pure p spin": {"all_electron_a_in_HSE06_MHz": -25.0, "VASP's_error_percent": {"HSE06": 43, "r²SCAN": 218, "PBEsol": -30}}, "VASP's_error_in_b_in_HSE06_percent": 1}}, "¹⁷O": {"I": "5/2", "γ/2π_MHz/T": -5.774, "Q_barn": -0.0256, "natural_abundance_percent": 0.038, "tests_on_radicals": {"with s-like spin": {"all_electron_a_in_HSE06_MHz": -275, "VASP's_error_percent": {"HSE06": 3, "r²SCAN": 15, "PBEsol": 6}}, "with pure p spin": {"all_electron_a_in_HSE06_MHz": -58.8, "VASP's_error_percent": {"HSE06": 5, "r²SCAN": 69, "PBEsol": 19}}, "VASP's_error_in_b_in_HSE06_percent": 2}}, "⁶⁷Zn": {"I": "5/2", "γ/2π_MHz/T": 2.669, "Q_barn": 0.122, "natural_abundance_percent": 4.1, "tests_on_radicals": {"with s-like spin": {"all_electron_a_in_HSE06_MHz": 577, "VASP's_error_percent": {"HSE06": -2, "r²SCAN": -1, "PBEsol": 0}}, "VASP's_error_in_b_in_HSE06_percent": 3}}}, "about_the_shells": "No symmetry was imposed on the runs. The approximate point group has those of the crystal's operations that keep the nearby atoms within 0.07 Å (0.2 Å in a flexible network, if its bonds match), and the main spins and their couplings within 15%, in HSE06 or on a mesh if one was run. Spins and tensors are averaged over it, since the supercell and its k-point often have less symmetry than the defect. Where they split like nuclei by more than that, the group found is too low. A shell is the nuclei of one element that lie about as far from the defect's middle and whose principal values match within about 5% of the largest, by symmetry or by chance. Its values are their mean, and its place, neighbours and axis are those of one of them. Only the defect's own atoms, those with the most spin and the most strongly coupled are given, and none that lies nearly as close to the defect's image in the next cell. The values are for one frozen structure, whose spin can be gathered on fewer atoms than ESR finds. A real centre that hops or tunnels between like distortions shows their average, and one on another of the host's sites may differ.", "approximate_point_group": "C1", "shells": [{"nucleus": "⁷⁵As", "count": 1, "role": "the defect's own and the one with the most spin in HSE06", "place_Å": "0.00 0.00 0.00", "neighbours": "4 Zn at 2.35 to 2.47 Å", "spin_on_each_atom": {"HSE06": 1.116, "DD-PBE0": 1.104, "r²SCAN": 1.021, "PBEsol": 0.925, "PBEsol on the mesh": 0.923}, "spin_in_its_sphere_in_HSE06": {"s": 0.004, "p": 0.646, "d": 0.002}, "isotropic_a_MHz": {"HSE06": -90.4, "DD-PBE0": -100.0, "r²SCAN": -63.8, "PBEsol": -28.4, "PBEsol on the mesh": -28.5}, "axial_b_MHz": {"HSE06": -111, "DD-PBE0": -110, "r²SCAN": -102, "PBEsol": -90.3, "PBEsol on the mesh": -89.4}, "principal_values_in_HSE06_MHz": [-313, 22.1, 19.5], "axis_of_b_in_HSE06": "-0.57 0.73 -0.38", "quadrupole_coupling_eQVzz/h_MHz": {"HSE06": -302, "DD-PBE0": -299, "r²SCAN": -266, "PBEsol": -238, "PBEsol on the mesh": -240}, "η_in_HSE06": 0.01}, {"nucleus": "¹⁷O", "count": 1, "place_Å": "1.62 -0.96 -2.59", "from_the_nearest_atom_with_the_most_spin_Å": 3.2, "neighbours": "4 Zn at 1.94 to 2.00 Å", "spin_on_each_atom": {"HSE06": 0.074, "DD-PBE0": 0.074, "r²SCAN": 0.079, "PBEsol": 0.081, "PBEsol on the mesh": 0.079}, "spin_in_its_sphere_in_HSE06": {"s": 0.004, "p": 0.061}, "isotropic_a_MHz": {"HSE06": -13.6, "DD-PBE0": -13.3, "r²SCAN": -14.2, "PBEsol": -10.8, "PBEsol on the mesh": -11.2}, "core's_part_of_a_in_HSE06_MHz": 5.01, "axial_b_MHz": {"HSE06": -5.9, "DD-PBE0": -5.95, "r²SCAN": -6.36, "PBEsol": -6.18, "PBEsol on the mesh": -6.0}, "principal_values_in_HSE06_MHz": [-25.4, -7.77, -7.53], "axis_of_b_in_HSE06": "-0.59 0.35 0.73", "quadrupole_coupling_eQVzz/h_MHz": {"HSE06": -1.17, "DD-PBE0": -1.17, "r²SCAN": -1.13, "PBEsol": -1.13, "PBEsol on the mesh": -1.08}, "η_in_HSE06": 0.21}, {"nucleus": "¹⁷O", "count": 1, "place_Å": "-0.01 1.89 2.71", "from_the_nearest_atom_with_the_most_spin_Å": 3.3, "neighbours": "4 Zn at 1.94 to 1.99 Å", "spin_on_each_atom": {"HSE06": 0.062, "DD-PBE0": 0.063, "r²SCAN": 0.068, "PBEsol": 0.07, "PBEsol on the mesh": 0.067}, "spin_in_its_sphere_in_HSE06": {"s": 0.003, "p": 0.052}, "isotropic_a_MHz": {"HSE06": -12.4, "DD-PBE0": -12.2, "r²SCAN": -13.1, "PBEsol": -10.6, "PBEsol on the mesh": -10.5}, "core's_part_of_a_in_HSE06_MHz": 4.22, "axial_b_MHz": {"HSE06": -5.11, "DD-PBE0": -5.14, "r²SCAN": -5.57, "PBEsol": -5.44, "PBEsol on the mesh": -5.19}, "principal_values_in_HSE06_MHz": [-22.6, -7.33, -7.24], "axis_of_b_in_HSE06": "-0.02 0.56 0.83", "quadrupole_coupling_eQVzz/h_MHz": {"HSE06": -0.79, "DD-PBE0": -0.79, "r²SCAN": -0.73, "PBEsol": -0.72, "PBEsol on the mesh": -0.73}, "η_in_HSE06": 0.65}, {"nucleus": "¹⁷O", "count": 1, "place_Å": "-1.65 -0.96 2.74", "from_the_nearest_atom_with_the_most_spin_Å": 3.34, "neighbours": "4 Zn at 1.92 to 1.99 Å", "spin_on_each_atom": {"HSE06": 0.058, "DD-PBE0": 0.059, "r²SCAN": 0.063, "PBEsol": 0.066, "PBEsol on the mesh": 0.062}, "spin_in_its_sphere_in_HSE06": {"s": 0.003, "p": 0.05}, "isotropic_a_MHz": {"HSE06": -9.9, "DD-PBE0": -9.76, "r²SCAN": -10.6, "PBEsol": -8.08, "PBEsol on the mesh": -8.24}, "core's_part_of_a_in_HSE06_MHz": 4.09, "axial_b_MHz": {"HSE06": -4.98, "DD-PBE0": -5.03, "r²SCAN": -5.43, "PBEsol": -5.38, "PBEsol on the mesh": -4.99}, "principal_values_in_HSE06_MHz": [-19.9, -4.96, -4.87], "axis_of_b_in_HSE06": "-0.46 -0.29 0.84", "quadrupole_coupling_eQVzz/h_MHz": {"HSE06": -0.86, "DD-PBE0": -0.86, "r²SCAN": -0.84, "PBEsol": -0.81, "PBEsol on the mesh": -0.79}, "η_in_HSE06": 0.4}, {"nucleus": "¹⁷O", "count": 3, "place_Å": "-1.67 -0.97 -2.62", "from_the_nearest_atom_with_the_most_spin_Å": 3.26, "neighbours": "4 Zn at 1.93 to 2.00 Å", "spin_on_each_atom": {"HSE06": 0.055, "DD-PBE0": 0.056, "r²SCAN": 0.06, "PBEsol": 0.062, "PBEsol on the mesh": 0.06}, "spin_in_its_sphere_in_HSE06": {"s": 0.003, "p": 0.045}, "isotropic_a_MHz": {"HSE06": -9.54, "DD-PBE0": -9.41, "r²SCAN": -10.1, "PBEsol": -7.68, "PBEsol on the mesh": -7.47}, "core's_part_of_a_in_HSE06_MHz": 3.69, "axial_b_MHz": {"HSE06": -4.52, "DD-PBE0": -4.57, "r²SCAN": -4.97, "PBEsol": -4.9, "PBEsol on the mesh": -4.69}, "principal_values_in_HSE06_MHz": [-18.6, -5.06, -4.97], "axis_of_b_in_HSE06": "0.60 0.30 0.74", "quadrupole_coupling_eQVzz/h_MHz": {"HSE06": -1.0, "DD-PBE0": -1.0, "r²SCAN": -0.95, "PBEsol": -0.92, "PBEsol on the mesh": -0.96}, "η_in_HSE06": 0.22}, {"nucleus": "¹⁷O", "count": 1, "place_Å": "-3.31 -0.02 0.08", "from_the_nearest_atom_with_the_most_spin_Å": 3.31, "neighbours": "4 Zn at 1.92 to 1.99 Å", "spin_on_each_atom": {"HSE06": 0.047, "DD-PBE0": 0.048, "r²SCAN": 0.052, "PBEsol": 0.053, "PBEsol on the mesh": 0.058}, "spin_in_its_sphere_in_HSE06": {"s": 0.002, "p": 0.041}, "isotropic_a_MHz": {"HSE06": -7.78, "DD-PBE0": -7.68, "r²SCAN": -8.59, "PBEsol": -6.16, "PBEsol on the mesh": -6.85}, "core's_part_of_a_in_HSE06_MHz": 3.35, "axial_b_MHz": {"HSE06": -4.09, "DD-PBE0": -4.13, "r²SCAN": -4.51, "PBEsol": -4.36, "PBEsol on the mesh": -4.75}, "principal_values_in_HSE06_MHz": [-16.0, -3.77, -3.62], "axis_of_b_in_HSE06": "1.00 -0.07 0.05", "quadrupole_coupling_eQVzz/h_MHz": {"HSE06": -1.1, "DD-PBE0": -1.1, "r²SCAN": -1.05, "PBEsol": -1.03, "PBEsol on the mesh": -0.99}, "η_in_HSE06": 0.16}, {"nucleus": "⁶⁷Zn", "count": 1, "place_Å": "-0.04 0.04 -2.47", "from_the_nearest_atom_with_the_most_spin_Å": 2.47, "neighbours": "3 O at 1.93 to 1.94 Å and 1 As at 2.47 Å", "spin_on_each_atom": {"HSE06": 0.088, "DD-PBE0": 0.088, "r²SCAN": 0.085, "PBEsol": 0.087, "PBEsol on the mesh": 0.09}, "spin_in_its_sphere_in_HSE06": {"s": -0.004, "p": 0.02, "d": 0.034}, "isotropic_a_MHz": {"HSE06": -10.3, "DD-PBE0": -10.2, "r²SCAN": -12.7, "PBEsol": -5.53, "PBEsol on the mesh": -5.12}, "axial_b_MHz": {"HSE06": 4.22, "DD-PBE0": 4.26, "r²SCAN": 4.28, "PBEsol": 4.08, "PBEsol on the mesh": 4.2}, "principal_values_in_HSE06_MHz": [-14.7, -14.4, -1.88], "axis_of_b_in_HSE06": "0.04 -0.02 1.00", "quadrupole_coupling_eQVzz/h_MHz": {"HSE06": 32.8, "DD-PBE0": 32.9, "r²SCAN": 31.8, "PBEsol": 31.0, "PBEsol on the mesh": 31.3}, "η_in_HSE06": 0.16}, {"nucleus": "⁶⁷Zn", "count": 1, "place_Å": "-2.00 -1.17 0.87", "from_the_nearest_atom_with_the_most_spin_Å": 2.47, "neighbours": "3 O at 1.92 Å and 1 As at 2.47 Å", "spin_on_each_atom": {"HSE06": 0.119, "DD-PBE0": 0.119, "r²SCAN": 0.115, "PBEsol": 0.116, "PBEsol on the mesh": 0.115}, "spin_in_its_sphere_in_HSE06": {"s": -0.001, "p": 0.031, "d": 0.038}, "isotropic_a_MHz": {"HSE06": -4.79, "DD-PBE0": -4.73, "r²SCAN": -7.77, "PBEsol": 0.37, "PBEsol on the mesh": 0.38}, "axial_b_MHz": {"HSE06": 5.4, "DD-PBE0": 5.44, "r²SCAN": 5.46, "PBEsol": 5.22, "PBEsol on the mesh": 5.16}, "principal_values_in_HSE06_MHz": [-10.4, -10.0, 6.01], "axis_of_b_in_HSE06": "0.80 0.48 -0.35", "quadrupole_coupling_eQVzz/h_MHz": {"HSE06": 38.7, "DD-PBE0": 38.7, "r²SCAN": 37.4, "PBEsol": 36.4, "PBEsol on the mesh": 36.4}, "η_in_HSE06": 0.04}], "agreement_between_methods": {"about": "Each is against HSE06. The overlap is 1 − Σ|s − s′|/Σ(|s| + |s′|) over all atoms, and is 1 where their spins are the same. The counts and the mean are over the shells above that have a principal value of 5 MHz or more in HSE06, and the mean is of the changes' sizes, in the principal value whose axis lies nearest to that of HSE06's largest. DD-PBE0 has nearly HSE06's share of exact exchange in this host, so their agreement is little test.", "DD-PBE0": {"overlap_of_the_atoms'_spins": 0.99, "shells_with_the_same_sign_of_a": "8 of 8", "same_strongest_shell": true, "mean_change_in_the_largest_principal_value_percent": 1}, "r²SCAN": {"overlap_of_the_atoms'_spins": 0.95, "shells_with_the_same_sign_of_a": "8 of 8", "same_strongest_shell": true, "mean_change_in_the_largest_principal_value_percent": 13}, "PBEsol": {"overlap_of_the_atoms'_spins": 0.9, "shells_with_the_same_sign_of_a": "7 of 8", "same_strongest_shell": true, "mean_change_in_the_largest_principal_value_percent": 19}}, "host_crystal": {"space_group": "P6_3mc", "primitive_cell_Å": ["3.2354 0.0000 0.0000", "-1.6177 2.8020 0.0000", "0.0000 0.0000 5.2115"], "supercell_matrix": [[2, 4, -1], [1, -3, -1], [-4, -3, -1]], "nearest_image_Å": 12.4}, "run_times": ["a rough start in PBEsol or PBEsol+U, an HSE06 relaxation, and the couplings in HSE06 and then in the three other methods, and in PBEsol on a mesh, in VASP (140 atoms): 5,973 s on 32 vCPUs (Intel Xeon).", "a rough start in PBEsol or PBEsol+U and an HSE06 relaxation of the other state, in VASP (140 atoms): 6,236 s on 32 vCPUs (AMD EPYC)."]}